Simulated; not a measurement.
{"formula": "Cr2NiPt6", "space_group": "Fmmm", "property": "electric field gradients and quadrupole couplings", "method": {"name": "r²SCAN", "program": "our DFT code", "known_error": "These runs use our DFT code's usual PAW data, as the ground state did."}, "notes": ["The gradients are for atoms at rest. Vzz is the tensor's principal value of largest size. A coupling is the size of eQVzz/h, for the isotope's tabulated quadrupole moment Q (Stone, IAEA, INDC(NDS)-0833, 2021). A site's number counts its element's sites in the structure's order.", "Spin–orbit coupling is left out, which can move the gradients at and beside Pt. In our tests it moved some heavy elements' by next to nothing, and Bi's in Bi₂Se₃ by over half.", "The gradients are those of the magnetic state, whose order, uneven filling of the orbitals or slight distortion can give a site a gradient or an asymmetry that the structure's symmetry forbids. Where it makes a site's atoms differ, the largest is given. An NQR line leaves out the hyperfine field of that order, which would split it.", "The remaining notes are on the crystal's structure and ground state.", "r²SCAN puts the magnetic metals Cr, Fe and Co too low in energy beside many of their compounds, so one that has been made can seem unstable, most of all where that element is among its competing phases.", "r²SCAN can give a metal moments that are too large, or that the real one lacks, and can choose the wrong order."], "caution": "Some of these results are doubtful; see the notes after them.", "values": {"sites": {"Cr": {"Vzz_1e21_V_per_m2": 0.84, "asymmetry": 0.92, "isotope": "53Cr", "quadrupole_coupling_size_MHz": 3.06, "highest_NQR_line_MHz": 1.73}, "Ni": {"Vzz_1e21_V_per_m2": -5.32, "asymmetry": 0.61, "isotope": "61Ni", "quadrupole_coupling_size_MHz": 20.8, "highest_NQR_line_MHz": 11.0}, "Pt1": {"Vzz_1e21_V_per_m2": 4.24, "asymmetry": 0.43, "Vzz_axis": "along b"}, "Pt2": {"Vzz_1e21_V_per_m2": 5.69, "asymmetry": 0.0, "Vzz_axis": "at 48° to its shortest bond (to Cr)"}}}, "structure": {"cell": {"a": 3.875, "b": 11.458, "c": 11.611}, "sites": [["Cr", "8i", 0, 0, 0.3341], ["Ni", "4a", 0, 0, 0], ["Pt", "8h", 0, 0.3422, 0], ["Pt", "16m", 0, 0.1574, 0.1665]], "relaxed_in": "r²SCAN", "starting_structure": "a calculated one from the Alexandria database"}, "ground_state": {"method": "r²SCAN", "program": "our DFT code", "energy_above_hull_meV_per_atom": 3, "magnetic_order": "antiferromagnetic"}, "notes_on_the_results": {"notes": ["At Pt1, a coarser mesh of k-points changes the gradient by 13%.", "At Pt2, a coarser mesh of k-points changes the gradient by 8%.", "By Löwdin's projections in our DFT code, Pt1's d orbitals hold 8.98 electrons, and dxy + dx²−y² − (dxz + dyz)/2 − dz² is −0.06, with z along the axis of Vzz; Pt2's d orbitals hold 8.97 electrons, and dxy + dx²−y² − (dxz + dyz)/2 − dz² is −0.04, with z along the axis of Vzz. These counts move charge from anions to cations, so they compare only between sites with like neighbours, and to about 0.03 electron. A positive imbalance makes Vzz more positive, but uneven p orbitals, which aren't counted, often outweigh it.", "The gradient at Pt1 and Pt2 is what is left of large parts that cancel.", "The gradient at Ni is less sure than the known error says. In our repeats of gradients over 0.3 × 10²¹ V/m² that passed our other checks, our DFT code's and VASP's sizes differed by over a quarter at 17 of 48 sites of Ni, against 4% of the sites of most other elements.", "At Cr and Ni, a coarser mesh of k-points may change the gradient by up to a quarter, or by 0.04 × 10²¹ V/m² where it is small.", "We haven't compared a gradient at Pt1 and Pt2 with measurement, so the known error doesn't cover it.", "Where the asymmetry is near 1, Vzz's sign and axis say little."]}, "run_times": {"this_property": ["Our DFT code, r²SCAN single point with electric field gradients (18 atoms, 768 k-points, spin-polarised): 94 s on 16 vCPUs (Intel Xeon).", "Our DFT code, r²SCAN single point with electric field gradients on a coarser k-mesh as a check (18 atoms, 324 k-points, spin-polarised): 94 s on 16 vCPUs (Intel Xeon).", "Our DFT code, r²SCAN single point (18 atoms, 324 k-points, spin-polarised): 72 s on 16 vCPUs (Intel Xeon).", "Together these used 69 vCPU-minutes."]}}